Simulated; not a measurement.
{"material": "amorphous SiO₂/largely crystalline HfO₂ with an oxide layer of 50% Li and 50% Lu", "family": "dipole layers between amorphous silica and largely crystalline hafnia", "design": {"dopant": "Li", "codopant": "Lu", "share": 50}, "added_cations_1e14_per_cm2": {"Li": 3.63, "Lu": 3.63}, "method": "Learned potentials made this structure. NEP89 quenched the two films, and PET-MAD relaxed them, and then, with every mass set to 25 u, melted the middle of the stack at 5000 K, held it at 3200 K for 4.5 ps, cooled it to 1400 K in 9 ps and then to 100 K, and relaxed it. r²SCAN at 500 eV (PAW, Γ point, dipole correction) then relaxed it for up to 12 steps, towards 0.12 eV/Å. Atoms tagged 0 stayed where the potentials put them, and those tagged 2 moved as one body. The undoped stacks' and crystalline oxides' values were calculated beforehand in the DFT code, with the same PAW files. A threshold shift is the vacuum step of a blank, which is the same stack with a layer of HfO₂, less this stack's.", "check_against_measurements": "This method missed its check: for six elements, differences between mean shifts were 0.32 V off, where 0.25 was allowed and predicting no change gives 0.44. That supports a large change's direction, and not its size. The other quantities are unchecked. No measured shift was compared for Li. No measured shift was compared for Lu.", "limits": "There is no silicon channel, gate metal or fixed charge, and the layer was put at the interface by hand. The potentials have no explicit long-range electrostatics. PET-MAD's energies favour large dipoles more than r²SCAN's do, so it probably exaggerates differences between layers. The slab's free faces can set its gap. The melt's height is fixed by an assumed volume for each oxide, which the added thickness mostly repeats.", "note": "This is one small glass. Its step scatters from glass to glass by 0.6 to 1.2 V, depending on the layer, so only the mean of many is a prediction. A state's shares are as the DFT code divides it among the atoms, and another division would give other shares.", "zero_of_the_shifts": "The blank only adds HfO₂ to HfO₂, which should shift nothing, yet its vacuum step lies 0.26 ± 0.05 V from that of the stack with no layer, for an unknown cause. So the zero of these shifts is unsure by about that much, and those from the blank were mostly more negative than the measured ones.", "threshold_shift_of_all_cells_V": {"mean": -0.632, "standard_error": 0.084, "cells": 128, "mean_from_the_stack_with_no_layer": -0.367}, "r2SCAN": {"vacuum_step_hafnia_less_silica_eV": -1.328, "slab_gap_eV": 2.977, "highest_filled_state_shares": {"O": 0.9, "Si": 0.01, "Hf": 0.03, "Li": 0.0, "Lu": 0.05}, "lowest_empty_state_shares": {"O": 0.52, "Si": 0.46, "Hf": 0.0, "Li": 0.02, "Lu": 0.0}, "threshold_shift_V": 0.273, "largest_force_left_eV_per_angstrom": 0.115, "dopants": {"Li": {"effective_coordination_number": 3.19, "oxygen_bond_angstrom": 2.0, "share_of_its_oxygens_on_Si": 0.92, "share_of_its_oxygens_on_Hf": 0.25}, "Lu": {"effective_coordination_number": 5.22, "oxygen_bond_angstrom": 2.194, "share_of_its_oxygens_on_Si": 0.55, "share_of_its_oxygens_on_Hf": 0.73}}, "Si_O_Si_bridges": 38, "oxygens_on_one_Si": 19, "O_O_bonds": 0}, "structure_from_the_learned_potentials": {"cell_angstrom": [10.5, 10.5, 28.0], "elements": "O Si O O O Si Si Si Si O O Si O O Si O O Si O O O Si O O O O O Si Si Si O O O O O Si O Si O Si O O O Si Si O O O Si Si O O Si O Si O O O O O O Si O O Si O O O O O O Si Hf O O Hf O Hf O Hf O O Hf O Hf O O O O O Hf Hf Hf O O Hf O O O Hf O Hf O Hf O O O O Hf Hf Hf Hf O Hf O O O Hf O O O O O Hf O Hf O O O O Hf O O O O Hf O O O O O Hf O O Li Lu Li O O Li Lu O Lu O O O Li O O Lu", "tags": "0001011010000111101011011110001101000101110000011001111010000110010101112222112111222211111122212211222211112211122221122121221111122111212222111111111111111111", "positions_angstrom": [[9.705, 2.914, 5.292], [5.353, 4.503, 6.703], [2.316, 9.972, 5.817], [6.636, 3.392, 10.399], [0.91, 6.389, 7.633], [7.48, 0.197, 15.558], [2.859, 8.238, 14.254], [0.956, 6.766, 6.034], [5.236, 7.582, 12.867], [6.154, 0.969, 7.899], [7.594, 1.298, 5.73], [10.492, 2.656, 8.443], [0.578, 3.699, 7.347], [7.697, 8.874, 10.008], [2.228, 1.182, 11.892], [1.947, 7.215, 10.194], [2.0, 0.082, 10.584], [9.18, 1.547, 6.069], [4.902, 0.638, 10.377], [6.654, 5.392, 6.324], [2.644, 2.696, 11.193], [2.863, 6.978, 11.544], [1.204, 1.643, 8.82], [2.192, 7.591, 12.906], [2.946, 3.634, 15.011], [3.575, 0.75, 12.65], [8.6, 3.372, 12.104], [7.882, 5.614, 7.329], [3.874, 9.891, 6.354], [2.011, 6.292, 8.818], [4.297, 7.787, 11.452], [6.425, 6.245, 9.989], [5.508, 2.968, 6.186], [4.896, 6.146, 13.436], [10.183, 0.298, 5.719], [0.75, 9.684, 6.282], [4.953, 0.424, 5.651], [7.782, 7.255, 9.649], [9.308, 1.839, 7.667], [2.076, 4.244, 11.02], [9.976, 10.278, 10.025], [1.982, 4.751, 9.429], [0.666, 5.363, 5.21], [6.073, 1.426, 6.333], [3.725, 6.947, 6.516], [9.153, 5.271, 6.485], [5.13, 4.514, 8.324], [3.104, 5.361, 11.634], [8.193, 2.688, 10.718], [10.303, 4.247, 6.026], [4.221, 5.457, 6.058], [9.575, 3.02, 9.773], [0.883, 0.097, 9.339], [8.804, 9.672, 12.369], [6.361, 4.702, 9.438], [3.804, 10.355, 7.918], [7.89, 1.074, 10.7], [2.442, 7.147, 5.58], [4.506, 8.368, 6.279], [0.769, 9.697, 7.916], [0.193, 8.203, 5.816], [7.041, 5.595, 15.704], [9.866, 7.099, 13.066], [7.91, 7.113, 7.98], [4.909, 0.551, 8.867], [6.741, 7.973, 12.638], [7.689, 4.542, 8.55], [0.693, 4.334, 11.799], [3.37, 6.848, 8.112], [0.937, 1.239, 12.861], [9.002, 6.52, 10.34], [8.574, 10.053, 10.84], [0.828, 6.603, 22.351], [0.82, 2.601, 20.783], [0.828, 5.126, 20.967], [4.326, 1.349, 22.363], [9.717, 8.929, 15.316], [2.359, 8.494, 17.15], [2.578, 5.452, 22.783], [0.776, 0.619, 18.908], [6.182, 4.482, 19.184], [9.576, 4.916, 19.102], [6.076, 4.012, 21.257], [6.078, 0.201, 22.79], [0.825, 1.346, 22.363], [7.824, 10.38, 20.969], [5.752, 1.676, 18.621], [2.591, 4.522, 19.277], [0.821, 10.047, 17.177], [7.95, 6.228, 14.577], [5.756, 2.679, 16.71], [4.139, 0.443, 18.497], [7.827, 6.602, 22.354], [4.323, 7.85, 20.776], [0.826, 10.381, 20.962], [8.469, 8.164, 13.763], [2.575, 2.643, 22.738], [7.822, 2.602, 20.778], [7.966, 5.091, 17.006], [9.601, 8.792, 17.286], [6.079, 7.892, 22.731], [7.826, 1.351, 22.362], [4.327, 10.377, 20.974], [2.576, 4.011, 21.262], [7.66, 2.418, 17.348], [4.294, 9.313, 17.166], [2.513, 9.589, 19.087], [6.984, 9.14, 15.293], [6.076, 9.264, 21.259], [9.575, 9.267, 21.248], [6.219, 8.458, 17.317], [2.396, 2.98, 16.719], [6.165, 4.23, 15.369], [4.327, 6.597, 22.358], [2.57, 7.895, 22.728], [9.569, 2.647, 22.739], [7.822, 7.852, 20.768], [1.048, 5.744, 18.736], [0.995, 4.502, 17.233], [9.577, 5.457, 22.781], [4.326, 5.126, 20.968], [5.864, 6.654, 16.197], [9.577, 7.898, 22.718], [4.367, 5.499, 18.79], [4.323, 2.598, 20.778], [2.575, 9.263, 21.254], [2.9, 6.821, 18.227], [9.581, 9.717, 19.172], [0.642, 2.09, 16.223], [6.124, 9.715, 19.073], [7.649, 5.891, 18.863], [9.578, 0.203, 22.779], [6.077, 5.451, 22.782], [0.529, 7.43, 17.653], [5.837, 6.951, 18.717], [7.675, 0.98, 18.851], [2.572, 0.2, 22.782], [8.075, 7.612, 17.799], [7.826, 5.13, 20.966], [0.829, 7.852, 20.765], [6.073, 2.643, 22.732], [9.574, 4.014, 21.262], [7.842, 10.281, 17.191], [2.146, 9.474, 15.018], [4.714, 2.038, 11.681], [9.573, 3.372, 17.262], [10.358, 2.721, 12.478], [3.984, 1.556, 16.727], [2.43, 1.668, 18.625], [4.384, 0.295, 14.428], [9.434, 5.446, 12.021], [9.651, 1.799, 18.752], [0.335, 0.37, 14.855], [8.768, 0.871, 14.919], [2.899, 7.178, 15.513], [4.261, 4.238, 17.238], [4.094, 9.799, 11.523], [4.392, 8.705, 13.827], [6.156, 1.134, 15.419], [4.14, 5.35, 15.173]]}, "structure_after_r2SCAN": {"cell_angstrom": [10.5, 10.5, 28.0], "elements": "O Si O O O Si Si Si Si O O Si O O Si O O Si O O O Si O O O O O Si Si Si O O O O O Si O Si O Si O O O Si Si O O O Si Si O O Si O Si O O O O O O Si O O Si O O O O O O Si Hf O O Hf O Hf O Hf O O Hf O Hf O O O O O Hf Hf Hf O O Hf O O O Hf O Hf O Hf O O O O Hf Hf Hf Hf O Hf O O O Hf O O O O O Hf O Hf O O O O Hf O O O O Hf O O O O O Hf O O Li Lu Li O O Li Lu O Lu O O O Li O O Lu", "tags": "0001011010000111101011011110001101000101110000011001111010000110010101112222112111222211111122212211222211112211122221122121221111122111212222111111111111111111", "positions_angstrom": [[9.705, 2.914, 5.292], [5.353, 4.503, 6.703], [2.316, 9.972, 5.817], [6.621, 3.436, 10.403], [0.91, 6.389, 7.633], [7.587, 0.321, 15.238], [3.026, 8.342, 14.042], [0.956, 6.766, 6.034], [5.335, 7.619, 12.556], [6.154, 0.969, 7.899], [7.594, 1.298, 5.73], [10.492, 2.656, 8.443], [0.578, 3.699, 7.347], [7.739, 8.91, 9.902], [2.269, 1.26, 11.8], [1.895, 7.279, 10.122], [2.064, 0.1, 10.54], [9.18, 1.547, 6.069], [4.929, 0.645, 10.376], [6.654, 5.392, 6.324], [2.639, 2.771, 11.133], [2.864, 7.063, 11.416], [1.204, 1.643, 8.82], [2.25, 7.781, 12.738], [3.002, 3.678, 14.718], [3.592, 0.849, 12.604], [8.584, 3.318, 12.086], [7.882, 5.614, 7.329], [3.874, 9.891, 6.354], [2.011, 6.292, 8.818], [4.313, 7.826, 11.213], [6.372, 6.286, 9.929], [5.508, 2.968, 6.186], [5.034, 6.169, 13.108], [10.183, 0.298, 5.719], [0.75, 9.684, 6.282], [4.953, 0.424, 5.651], [7.758, 7.266, 9.637], [9.308, 1.839, 7.667], [2.025, 4.304, 11.035], [10.011, 10.322, 10.001], [1.955, 4.772, 9.44], [0.666, 5.363, 5.21], [6.073, 1.426, 6.333], [3.725, 6.947, 6.516], [9.153, 5.271, 6.485], [5.13, 4.514, 8.324], [3.033, 5.452, 11.625], [8.179, 2.721, 10.667], [10.303, 4.247, 6.026], [4.221, 5.457, 6.058], [9.589, 3.055, 9.763], [0.92, 0.098, 9.318], [8.762, 9.85, 12.253], [6.352, 4.729, 9.428], [3.804, 10.355, 7.918], [7.858, 1.122, 10.52], [2.442, 7.147, 5.58], [4.506, 8.368, 6.279], [0.769, 9.697, 7.916], [0.193, 8.203, 5.816], [7.169, 5.606, 15.237], [10.022, 7.291, 12.793], [7.91, 7.113, 7.98], [4.909, 0.551, 8.867], [6.845, 7.976, 12.329], [7.689, 4.542, 8.55], [0.655, 4.363, 11.835], [3.37, 6.848, 8.112], [0.948, 1.296, 12.717], [8.907, 6.468, 10.372], [8.558, 10.13, 10.696], [0.884, 6.703, 21.96], [0.876, 2.701, 20.392], [0.884, 5.226, 20.576], [4.382, 1.449, 21.972], [9.779, 9.027, 15.018], [2.433, 8.567, 16.869], [2.634, 5.552, 22.392], [0.852, 0.751, 18.518], [6.237, 4.546, 18.788], [9.62, 4.959, 18.716], [6.131, 4.112, 20.866], [6.134, 0.3, 22.398], [0.88, 1.446, 21.972], [7.88, 10.479, 20.578], [5.833, 1.746, 18.303], [2.634, 4.528, 18.857], [0.885, 10.094, 16.855], [8.119, 6.061, 14.035], [5.84, 2.764, 16.404], [4.256, 0.487, 18.163], [7.882, 6.702, 21.962], [4.378, 7.95, 20.384], [0.882, 10.481, 20.57], [8.563, 8.269, 13.462], [2.631, 2.742, 22.346], [7.877, 2.702, 20.386], [8.088, 5.161, 16.56], [9.669, 8.862, 16.978], [6.134, 7.992, 22.34], [7.881, 1.45, 21.97], [4.383, 10.477, 20.583], [2.632, 4.11, 20.87], [7.725, 2.514, 17.04], [4.395, 9.378, 16.818], [2.593, 9.653, 18.722], [7.092, 9.269, 14.92], [6.132, 9.364, 20.868], [9.631, 9.366, 20.856], [6.308, 8.535, 16.891], [2.504, 3.098, 16.47], [6.229, 4.27, 15.004], [4.382, 6.697, 21.967], [2.626, 7.995, 22.337], [9.624, 2.746, 22.348], [7.878, 7.952, 20.377], [1.094, 5.801, 18.347], [1.032, 4.609, 16.822], [9.633, 5.557, 22.39], [4.381, 5.226, 20.577], [6.102, 6.77, 15.69], [9.632, 7.997, 22.327], [4.418, 5.589, 18.444], [4.378, 2.698, 20.387], [2.63, 9.363, 20.862], [2.93, 6.885, 17.944], [9.632, 9.836, 18.808], [0.794, 2.1, 16.058], [6.182, 9.771, 18.714], [7.714, 5.926, 18.425], [9.633, 0.302, 22.388], [6.132, 5.55, 22.39], [0.589, 7.491, 17.298], [5.878, 6.992, 18.234], [7.761, 1.056, 18.514], [2.627, 0.3, 22.391], [8.153, 7.676, 17.456], [7.881, 5.229, 20.575], [0.884, 7.951, 20.374], [6.129, 2.743, 22.341], [9.63, 4.114, 20.871], [7.891, 10.348, 16.861], [2.317, 9.563, 14.827], [4.799, 2.068, 11.638], [9.654, 3.399, 16.853], [10.337, 2.733, 12.337], [4.074, 1.636, 16.401], [2.554, 1.721, 18.338], [4.383, 0.485, 14.393], [9.354, 5.479, 12.125], [9.714, 1.896, 18.41], [0.437, 0.423, 14.648], [8.903, 1.07, 14.744], [3.073, 7.239, 15.256], [4.35, 4.359, 16.873], [4.035, 9.853, 11.492], [4.54, 8.757, 13.55], [6.252, 1.239, 15.114], [4.217, 5.38, 14.81]]}, "run_times": ["melt and quench of 2 cells with the learned potential PET-MAD, 64 runs (160 atoms): 1,886 to 5,383 s each on 4 vCPUs (AMD EPYC, Intel Xeon).", "r²SCAN relaxation, 128 runs (160 atoms): 102 to 1,441 s each on 16 vCPUs (AMD EPYC, Intel Xeon).", "HSE06 single point, 4 runs (160 atoms): 375 to 519 s each on 16 vCPUs (AMD EPYC)."]}